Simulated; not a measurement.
{"formula": "Rb2NaNpF6", "space_group": "P-1", "property": "relaxed structure and formation energy", "method": {"name": "r²SCAN", "program": "dft", "known_error": "On compounds of Pa to Cm in our tests, with or without rVV10, it missed over 50 measured formation enthalpies by 0.07 to 0.08 eV per atom and 147 volumes by 2.2% on average."}, "notes": ["A learned potential took the relaxation's first steps, and DFT finished it. No distortion of lower symmetry was looked for, except any that an order of spins or orbitals brings, so the crystal may be unstable against one.", "The values with spin–orbit coupling rest on a further run, with no atom moved and the spins started along c. All the others leave it out. With Pa to Cm we haven't tested the coupling's effect on the formation energy against measurement, and it can differ much between functionals and between programs.", "The hull is built from a list of measured and predicted phases of these elements, in the same method. Most of those were relaxed by a learned potential and then loosely by DFT, which in a few left the potential's cell as it was.", "In our tests the cohesive energies of Th to Cm missed by up to 1 eV per atom.", "A label such as F1 counts that element's sites, in the structure's order.", "The crystal's structure is within 0.1 Å of space group C2/m.", "The formation energy is relative to bcc Rb, bcc Na, α-Np and F₂ molecules.", "Our list of phases has no other structure of this formula, so none was compared.", "A partly filled 5f shell has several states in r²SCAN, and a calculation can end in one that is up to 0.1 eV per atom above the lowest, with another gap and another ranking of the magnetic orders. An order of the 5f electrons can distort a crystal far more here than it really does: in our tests it strained a cubic one by 3.5%.", "The moments on neptunium are the spins alone, without the orbital moment, which opposes the spin and is usually as large or larger. The real moments on neptunium, and their order, may be quite different, or they may vanish.", "Neptunium has no stable isotope, so this crystal is radioactive.", "With spin–orbit coupling a gap in r²SCAN is usually too narrow, so it needn't be nearer the real one than the gap without.", "r²SCAN can choose the wrong magnetic order, or give one to a crystal that really has none."], "caution": "Some of these results are doubtful; see the notes after them.", "structure": {"cell": {"a": 6.309, "b": 6.313, "c": 6.466, "alpha": 119.11, "beta": 90.17, "gamma": 119.88}, "sites": [["Rb", "2i", 0.2586, 0.5145, 0.7708], ["Na", "1a", 0, 0, 0], ["Np", "1f", 0.5, 0, 0.5], ["F", "2i", 0.2069, 0.9103, 0.2036], ["F", "2i", 0.2553, 0.4984, 0.3211], ["F", "2i", 0.2921, 0.0801, 0.7922]], "relaxed_in": "r²SCAN", "before_relaxation": {"source": "a calculated one, made by putting other elements into a structure from the Materials Project or the Crystallography Open Database and relaxing it with the learned potential PET-OMat", "space_group": "I4/m", "cell": {"a": 6.459, "c": 9.255}, "sites": [["Rb", "4d", 0, 0.5, 0.25], ["Na", "2a", 0, 0, 0], ["Np", "2b", 0, 0, 0.5], ["F", "4e", 0, 0, 0.2528], ["F", "8h", 0.2043, 0.3044, 0]]}}, "values": {"formation_energy_eV_per_atom": -3.392, "energy_above_hull_meV_per_atom": 57, "cohesive_energy_eV_per_atom": 4.61, "band_gap_eV": 1.37, "gap_is_direct": true, "least_direct_gap_eV": 1.37, "density_g_per_cm3": 4.9, "volume_Å3_per_atom": 18.46, "magnetic_order": "ferromagnetic", "kind_of_order_is_decided_in_this_method": false, "net_moment_μB_per_formula_unit": 4.0, "formation_energy_with_spin_orbit_eV_per_atom": -3.367, "band_gap_with_spin_orbit_eV": 1.07, "dimensions_of_bonding": 3, "is_polar": false, "nearest_neighbours_Å": {"Na–F": 2.28, "Np–F": 2.3, "Rb–F": 2.86}, "neighbours": {"Rb": "12 F at 2.86 to 3.64 Å [distorted RbF₁₂ cuboctahedron]", "Na": "6 F (4 at 2.28 and 2 at 2.32 Å) [NaF₆ octahedron]", "Np": "6 F at 2.30 Å [NpF₆ octahedron, angles 86 to 94°]", "F1": "1 Na at 2.28 Å, 1 Np at 2.30 Å and 4 Rb (2 at 2.86 to 2.90 and 2 at 3.43 to 3.64 Å)", "F2": "1 Np at 2.30 Å, 1 Na at 2.32 Å and 3 Rb (1 at 2.86, 1 at 3.16 and 1 at 3.25 Å)", "F3": "1 Na at 2.28 Å, 1 Np at 2.30 Å and 4 Rb (2 at 2.87 to 2.92 and 2 at 3.40 to 3.61 Å)"}, "shortest_distances_of_other_pairs_Å": {"Rb–Na": 3.84, "Rb–Np": 3.9}, "lowest_mixture_of_other_formulas": [{"formula": "RbNpF4", "space_group": "Pnma", "share_of_atoms": 0.6, "formation_energy_eV_per_atom": -3.808, "structure_is_from": "Alexandria"}, {"formula": "NaF", "space_group": "Fm-3m", "share_of_atoms": 0.2, "formation_energy_eV_per_atom": -2.951, "structure_is_from": "the Materials Project"}, {"formula": "RbF", "space_group": "Fm-3m", "share_of_atoms": 0.2, "formation_energy_eV_per_atom": -2.87, "structure_is_from": "the Materials Project"}], "energy_above_that_mixture_meV_per_atom": 57}, "notes_on_the_results": {"notes": ["The crystal's relaxation began in space group I4/m with 10 atoms in the primitive cell, and didn't keep that symmetry.", "Through its 6 F, Na shares corners with 6 Np. Through its 6 F, Np shares corners with 6 Na. That count leaves out Rb.", "The magnetic order is undecided, since the lowest states are too close to rank with confidence.", "The gap depends on the order: in r²SCAN and on the same k-points, another state, with opposed spins and no net moment, has a gap that is 0.07 eV wider.", "The band gap is direct, at Γ. Both edges of the gap belong to the majority spin. The valence bands are as high at the zone-boundary point k = (0.5, −0.5, 0.5), to within 0.01 eV. r²SCAN puts the filled 5f levels of neptunium too high and the empty ones too low, so the real gap may be much wider than r²SCAN's, as it was by 1.5 to 2 eV in our tests of three dioxides. Here k is in the reciprocal axes of the conventional cell."]}, "run_times": {"relaxation_and_ground_state": ["The learned potential PET-OMat, first guess at the structure, which DFT may not use (10 atoms): 9 s on 4 vCPUs (Intel Xeon).", "r²SCAN single point, 5 runs (10 atoms, spin-polarised): from 30 s (128 k-points, light settings) to 52 s (6×6×6 k-mesh) on 4 vCPUs (Intel Xeon), summing to 3.2 min.", "r²SCAN single point, 7 runs (spin-polarised): from 17 s (20 atoms, 64 k-points, light settings) to 2.3 min (20 atoms, 108 k-points) on 16 vCPUs (Intel Xeon), summing to 7.5 min.", "r²SCAN relaxation, 2 runs (spin-polarised): 36 s (10 atoms, 5×5×5 k-mesh, 6 steps) and 17 min (20 atoms, 32 k-points, 18 steps) on 16 vCPUs (Intel Xeon).", "r²SCAN relaxation, with its SCF unconverged (20 atoms, 32 k-points, spin-polarised, 8 steps): 4.7 min on 16 vCPUs (Intel Xeon).", "r²SCAN single point with band energies, 2 runs (10 atoms, 6×6×6 k-mesh, spin-polarised): 84 s (bands at 229 k-points) and 1.9 min (bands at 45 k-points) on 16 vCPUs (Intel Xeon).", "r²SCAN single point with band energies (10 atoms, 48 k-points, bands at 18 k-points, spin-polarised): 94 s on 4 vCPUs (Intel Xeon).", "r²SCAN+SOC single point with band energies, 2 runs (10 atoms, 48 k-points): 7.0 min (with a search for the band edges over many further k-points) and 8.7 min (bands at 18 k-points) on 16 vCPUs (Intel Xeon).", "Together these used 13 vCPU-hours."]}}